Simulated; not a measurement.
{"formula": "Co5Ni", "space_group": "Cm", "property": "electric field gradients and quadrupole couplings", "method": {"name": "r²SCAN", "program": "our DFT code", "known_error": "In our tests on 74 crystals, none a known magnet or with a U, 83 quadrupole couplings lay typically 10% from the measured ones, but small ones can be far off, and in four salts with nearly degenerate d orbitals Fe's Mössbauer splittings were mostly 1.6 to 3 times too large."}, "notes": ["The gradients are for atoms at rest. Vzz is the tensor's principal value of largest size. A coupling is the size of eQVzz/h, for the isotope's tabulated quadrupole moment Q (Stone, IAEA, INDC(NDS)-0833, 2021). A site's number counts its element's sites in the structure's order.", "The gradient at Ni is less sure than the known error says. In our repeats of gradients over 0.3 × 10²¹ V/m² that passed our other checks, our DFT code's and VASP's sizes differed by over a quarter at 17 of 48 sites of Ni and 12 of 44 of Ir, against 4% of all others.", "The gradients are those of the magnetic state, whose order, uneven filling of the orbitals or slight distortion can give a site a gradient or an asymmetry that the structure's symmetry forbids. Where it makes a site's atoms differ, the largest is given. An NQR line leaves out the hyperfine field of that order, which would split it.", "The remaining notes are on the crystal's structure and ground state.", "r²SCAN puts the magnetic metals Cr, Fe and Co too low in energy beside many of their compounds, so one that has been made can seem unstable, most of all where that element is among its competing phases.", "r²SCAN can give a metal moments that are too large, or that the real one lacks, and can choose the wrong order."], "caution": "Some of these results are doubtful; see the notes after them.", "values": {"sites": {"Co1": {"Vzz_1e21_V_per_m2": -2.17, "asymmetry": 0.78, "Vzz_axis": "at 30° to its shortest bond (to Co)", "isotope": "59Co", "quadrupole_coupling_size_MHz": 22.0, "highest_NQR_line_MHz": 4.41}, "Co2": {"Vzz_1e21_V_per_m2": -1.11, "asymmetry": 0.38, "Vzz_axis": "at 29° to its shortest bond (to Co)", "isotope": "59Co", "quadrupole_coupling_size_MHz": 11.2, "highest_NQR_line_MHz": 2.37}, "Co3": {"Vzz_1e21_V_per_m2": 0.98, "asymmetry": 0.99, "isotope": "59Co", "quadrupole_coupling_size_MHz": 9.99, "highest_NQR_line_MHz": 1.91}, "Co4": {"Vzz_1e21_V_per_m2": 1.15, "asymmetry": 0.71, "Vzz_axis": "at 59° to its shortest bond (to Co)", "isotope": "59Co", "quadrupole_coupling_size_MHz": 11.7, "highest_NQR_line_MHz": 2.37}, "Co5": {"Vzz_1e21_V_per_m2": 1.25, "asymmetry": 0.65, "Vzz_axis": "at 80° to its shortest bond (to Co)", "isotope": "59Co", "quadrupole_coupling_size_MHz": 12.7, "highest_NQR_line_MHz": 2.6}, "Ni": {"Vzz_1e21_V_per_m2": 1.18, "asymmetry": 0.49, "isotope": "61Ni", "quadrupole_coupling_size_MHz": 4.63, "highest_NQR_line_MHz": 2.41}}}, "structure": {"cell": {"a": 9.095, "b": 2.463, "c": 5.887, "beta": 104.75}, "sites": [["Co", "2a", 0, 0, 0], ["Co", "2a", 0.0569, 0, 0.6142], ["Co", "2a", 0.332, 0, 0.6663], ["Co", "2a", 0.3876, 0, 0.2827], ["Co", "2a", 0.6657, 0, 0.3328], ["Ni", "2a", 0.7233, 0, 0.9468]], "relaxed_in": "r²SCAN", "starting_structure": "a calculated one from the Alexandria database"}, "ground_state": {"method": "r²SCAN", "program": "our DFT code", "energy_above_hull_meV_per_atom": 27, "magnetic_order": "ferromagnetic"}, "notes_on_the_results": {"notes": ["By Löwdin's projections, Co1's d orbitals hold 7.76 electrons, and dxy + dx²−y² − (dxz + dyz)/2 − dz² is −0.07, with z along the axis of Vzz; Co4's d orbitals hold 7.77 electrons, and dxy + dx²−y² − (dxz + dyz)/2 − dz² is +0.03, with z along the axis of Vzz; Co5's d orbitals hold 7.78 electrons, and dxy + dx²−y² − (dxz + dyz)/2 − dz² is +0.04, with z along the axis of Vzz. These counts move charge from anions to cations, so they compare only between sites with like neighbours, and to about 0.03 electron. A positive imbalance makes Vzz more positive, but uneven p orbitals, which aren't counted, often outweigh it.", "At Ni, a coarser mesh of k-points may change the gradient by up to a quarter, or by 0.04 × 10²¹ V/m² where it is small.", "Where the asymmetry is near 1, Vzz's sign and axis say little."]}, "run_times": {"this_property": ["Our DFT code, r²SCAN single point with electric field gradients, 2 runs (6 atoms, spin-polarised): 3.1 min (3,240 k-points) and 5.5 min (7,056 k-points) on 16 vCPUs (AMD EPYC).", "Our DFT code, r²SCAN single point (6 atoms, 1,536 k-points, spin-polarised): 1.8 min on 16 vCPUs (AMD EPYC).", "Together these used 2.7 vCPU-hours."]}}